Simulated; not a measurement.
{"formula": "Y5Pd2In4", "space_group": "Pbam", "property": "surface energy and work function", "of": {"face": "(1 1 0)", "terminations": ["half a plane of In, with Pd at 0.37 Å, Y at 0.53 Å, Pd at 0.74 Å, In at 0.96 Å, 2 Y at 1.73 Å, 2 Y at 2.27 Å, In at 3.04 Å, Pd at 3.26 Å, Y at 3.47 Å, Pd at 3.62 Å, 2 In at 4.02 Å and In at 5.16 Å beneath it as cut", "half a plane of In, with In at 1.11 Å, Y at 1.47 Å, 2 Y at 1.63 Å, Y at 1.79 Å, In at 2.16 Å, 2 In at 3.30 Å and Pd at 3.70 Å beneath it as cut"]}, "method": {"name": "r²SCAN on a slab", "program": "dft", "known_error": "In our r²SCAN tests, work functions were 0.2 eV too low on average and up to 0.7 (37 faces of 16 crystals), and five elements' mean surface energies within 21% of measurement; compounds' are untested."}, "notes": ["The surface stress is rough: in our test on one face of a metal, it went from 0.8 to 1.9 N/m with the mesh and the thickness.", "The cut leaves half of one plane on each side, and a face that ends in a whole plane can have very different values.", "The cut breaks 19.2 Y–In (3.22 to 3.40 Å), 5.5 Y–Pd (2.96 Å), 4.1 Pd–In (2.93 to 3.30 Å), 2.7 In–In (3.33 Å) and 2.7 Y–Y (3.44 Å) bonds per nm², for the two new faces together.", "The slab's two sides differ, so its energy and stress are their means, and any pair of numbers is in the order of the terminations.", "The slab is bare and stoichiometric. A learned potential (PET-OMat) chose its cut and starting positions, from which r²SCAN relaxed it, with its middle held. A reconstruction may have been missed, and no other thickness was tried."], "structure": {"cell": {"a": 8.063, "b": 18.204, "c": 3.655}, "sites": [["Y", "2a", 0, 0, 0], ["Y", "4g", 0.117, 0.4171, 0], ["Y", "4g", 0.241, 0.2193, 0], ["Pd", "4h", 0.0248, 0.3044, 0.5], ["In", "4h", 0.0786, 0.8497, 0.5], ["In", "4h", 0.2096, 0.5688, 0.5]], "relaxed_in": "r²SCAN", "starting_structure": "a calculated one from the Materials Project", "slab": {"atoms": 44, "thickness_A": 14.7, "surface_cell": {"a": 3.65, "b": 19.91, "gamma": 90.0}}}, "values": {"mean_surface_energy_J_per_m2": 1.2, "work_function_eV": [3.94, 3.84], "mean_tensile_surface_stress_averaged_over_directions_N_per_m": 0.7, "outer_atoms_move_out_from_slab_middle_A": [{"In": -0.1}, {"In": -0.13}]}, "ground_state": {"method": "r²SCAN", "program": "dft", "energy_above_hull_meV_per_atom": 0, "magnetic_order": "none"}, "notes_on_the_results": {"notes": ["Another cut of this face gives 1.23 J/m², as the mean of its two sides."]}, "run_times": {"this_property": ["The learned potential PET-OMat, first guess at the structure, which DFT may not use (22 atoms): 8 s on 4 vCPUs (AMD EPYC).", "The learned potential PET-OMat, screening and relaxations of candidate slabs, 4 runs (at most 112 atoms): from 44 s (1 face) to 3.5 min (14 faces) on 16 vCPUs, summing to 6.3 min.", "r²SCAN relaxation in a fixed cell, 6 runs (cell with vacuum): from 58 s (22 atoms, 50 k-points, 5 steps) to 2.2 min (44 atoms, 20 k-points, 6 steps) on 16 vCPUs (AMD EPYC), summing to 10 min.", "r²SCAN single point, 10 runs: from 20 s (22 atoms, 405 k-points) to 1.7 min (44 atoms, 45 k-points, cell with vacuum) on 16 vCPUs (AMD EPYC), summing to 11 min.", "Together these used 7.3 vCPU-hours.", "These runs were for 6 cuts of its faces together."]}}